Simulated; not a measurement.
{"material": "Cu(001) on Sr-ended SrZrO₃(101) (orthorhombic perovskite structure)", "family": "metal films on oxides and halides", "design": {"metal": "Cu(001)", "substrate": "SrZrO3(101):Sr"}, "interface": "Cu(001) on Sr-ended SrZrO₃(101) (orthorhombic perovskite structure)", "metal_structure": "fcc", "model": "A clean film on a clean face, at 0 K. It is strained to a common cell with at least six of its atoms to a layer, and never to a smaller one or a multiple of that, even where the two lattices match, so it usually meets the face at many different sites. The work of adhesion is the work to part them, or twice the metal's surface energy if that is less. The contact angle follows from it by the Young–Dupré equation.", "method": "r²SCAN+rVV10 with PAW at 450 eV, in the DFT code. The learned potential PET-MAD searched for the face's reconstruction and the film's placing, and DFT relaxed the lowest that it found, with the ceramic's lower half held and the film's outer layers rigid. There is no dipole correction. Each material's crystal and surface energy, and an insulator's band edges, were calculated once beforehand, and aren't among this design's timed runs.", "check_against_measurements": {"summary": "The work of adhesion was compared with published wetting, mostly read at second hand (Harding 1970, Ogino 1973, Li 1992, Gladkikh 2015, and others). Nearly all is of liquid drops, whose works were divided by 0.78, the median ratio of the liquids' measured tensions to the calculated surface energies. On 46 pairs, changes were 0.73 J/m² off, against 0.84 for predicting none, but changes of substrate alone were no better than predicting none, and Fe, Co and Ni on silica came out about 1 J/m² too low. So the least change is supported only for a change of metal. A single contact angle, fitted to all pairs, does better, at 0.60. Pairs that reacted in the laboratory were left out, though some are allowed here, such as Ti on MgO. The angle was not scored, and the height and the barrier are unchecked. Three pairs that were found later, on Y₂O₃ and BaTiO₃, were missed by 0.4 to 0.6 J/m², and leave those figures nearly as they are. Only 16 of the listed crystals were compared, so the rest are unchecked, as are films of Sb, Bi and compounds.", "properties": {"work of adhesion": {"bar": "missed, with an error in a change of 0.73 J/m² where at most 0.45 was allowed, and 73% of signs right where 80% were needed", "least_change_taken_as_resolved": "0.8 J/m²"}}, "failed": {"a work of adhesion's change between two substrates": "an error in a change of 0.68 J/m², against a bar of 0.45 and 0.60 for predicting no change"}}, "known_limit": "The work to part is the strained film's, while the metal's surface energy is the unstrained one. The contact angle, the cap on the work of adhesion and any interface energy therefore mix the two, and may be biased where the strain changes the film's area by over 5%, as it does in this cell. The size of that bias wasn't calculated.", "warnings": ["This face's ending names its highest atoms, or an ionic crystal's highest cation, which needn't make up its whole outer plane."], "work_of_adhesion_J_per_m2": 1.03, "work_to_part_J_per_m2": 1.03, "work_to_part_before_sides_relax_J_per_m2": 1.44, "work_to_part_by_PET_MAD_J_per_m2": 0.77, "given_back_as_sides_relax_J_per_m2": {"film": 0.34, "ceramic": 0.07}, "contact_angle_degrees": 119, "metal_surface_energy_J_per_m2": 2.02, "ceramic_surface_energy_mean_of_both_faces_J_per_m2": 1.44, "first_layer_above_highest_ceramic_atom_angstrom": 2.3, "first_layer_to_nearest_ceramic_atom": {"Cu–Sr": {"least_angstrom": 2.87, "mean_angstrom": 3.08, "film_atoms": 10, "film_atoms_near_the_least": 8, "near_means_within_angstrom": 0.35}, "Cu–O": {"least_angstrom": 2.03, "mean_angstrom": 2.87, "film_atoms": 10, "film_atoms_near_the_least": 4, "near_means_within_angstrom": 0.35}, "Cu–Zr": {"least_angstrom": 4.09, "mean_angstrom": 4.63, "film_atoms": 10, "film_atoms_near_the_least": 4, "near_means_within_angstrom": 0.35}}, "in_the_top_angstrom_of_a_cell_of_the_bare_face": "4 O and 4 Sr", "area_angstrom2": 67.2, "film_principal_strains": [0.0302, 0.0283], "angle_as_laid_between_film_shortest_in_plane_bond_and_face_shortest_repeat_degrees": 18.4, "k_mesh": [3, 3, 1], "electron_barrier_with_HSE06_edges_eV": 1.8, "ceramic_HSE06_gap_on_its_mesh_eV": 5.34, "barrier_range_over_the_middle_atoms_eV": 0.78, "barrier_definition": "The bulk's HSE06 conduction edge, lined up on the electrostatic potential at the slab's middle atoms, less the slab's r²SCAN+rVV10 Fermi level. The range is the span of those atoms' line-ups. That span is between single sites of a thin, relaxed slab, and isn't the mean's error. In 173 test designs the innermost atoms alone moved the mean by at most about 0.25 eV.", "bulk_HSE06_and_r2SCAN_edges_seconds_on_16_CPUs": 61, "crystals": ["SrZrO₃ is indexed in Pnma, with a = 5.824 Å, b = 8.187 Å, c = 5.776 Å, as DFT relaxed it. It started from the Crystallography Open Database's entry 1528398, which PET-MAD relaxed first."], "structure_relaxed_by_PET_MAD": {"cell_angstrom": [[0.0, -8.187, 0.0], [8.203, 0.0, 0.0], [0.0, 0.0, 25.142]], "elements": ["Sr", "Sr", "O", "O", "O", "O", "Sr", "Sr", "O", "O", "O", "O", "Zr", "Zr", "Zr", "Zr", "O", "O", "O", "O", "Sr", "Sr", "O", "O", "O", "O", "Sr", "Sr", "O", "O", "O", "O", "Zr", "Zr", "Zr", "Zr", "O", "O", "O", "O", "Cu", "Cu", "Cu", "Cu", "Cu", "Cu", "Cu", "Cu", "Cu", "Cu", "Cu", "Cu", "Cu", "Cu", "Cu", "Cu", "Cu", "Cu", "Cu", "Cu", "Cu", "Cu", "Cu", "Cu", "Cu", "Cu", "Cu", "Cu", "Cu", "Cu", "Cu", "Cu", "Cu", "Cu", "Cu", "Cu", "Cu", "Cu", "Cu", "Cu"], "positions_angstrom": [[6.281, -6.212, 11.864], [2.009, -6.135, 11.908], [4.371, -3.689, 12.032], [4.187, -0.401, 12.045], [8.028, -4.482, 12.045], [8.222, -7.778, 12.058], [2.285, -2.117, 11.816], [6.236, -2.032, 11.82], [0.221, -2.043, 10.39], [2.109, -4.344, 10.24], [2.111, -7.851, 10.141], [4.426, -6.135, 10.225], [0.097, -0.011, 10.023], [0.06, -4.089, 10.024], [4.139, -8.217, 10.01], [4.175, -4.072, 10.009], [3.81, -2.045, 9.665], [6.214, -3.813, 9.723], [6.214, -0.238, 9.846], [8.021, -6.137, 9.633], [2.035, -6.141, 8.07], [6.082, -6.141, 8.014], [0.383, -3.769, 7.916], [0.383, -0.325, 7.916], [3.889, -4.418, 7.914], [3.889, -7.863, 7.914], [6.393, -2.047, 7.815], [2.253, -2.051, 7.576], [4.343, -2.051, 6.148], [6.255, -4.208, 6.286], [6.254, -8.082, 6.282], [0.217, -6.143, 6.198], [4.196, -8.124, 5.964], [0.126, -0.016, 5.985], [0.12, -4.082, 5.985], [4.192, -4.167, 5.963], [8.1, -2.052, 5.69], [2.16, -3.95, 5.731], [2.164, -0.163, 5.724], [4.224, -6.146, 5.5], [10.324, -12.277, 14.54], [9.481, -9.903, 14.578], [8.58, -7.629, 14.09], [7.895, -12.849, 14.086], [12.745, -11.698, 14.078], [12.027, -8.753, 14.068], [11.173, -6.468, 14.62], [7.072, -10.558, 14.609], [14.41, -8.196, 14.561], [13.568, -13.997, 14.617], [9.407, -13.956, 16.053], [8.664, -11.534, 16.165], [7.892, -8.933, 16.172], [7.125, -6.51, 16.061], [11.986, -13.009, 16.169], [11.227, -10.594, 16.052], [10.318, -8.19, 16.059], [14.429, -12.281, 16.07], [13.516, -9.876, 16.064], [12.754, -7.451, 16.175], [10.322, -12.28, 17.862], [9.502, -9.823, 17.862], [8.682, -7.367, 17.862], [7.861, -13.098, 17.862], [12.783, -11.461, 17.862], [11.963, -9.005, 17.862], [11.142, -6.548, 17.862], [7.041, -10.642, 17.862], [14.424, -8.186, 17.862], [13.603, -13.917, 17.862], [9.502, -13.917, 19.642], [8.682, -11.461, 19.642], [7.861, -9.005, 19.642], [7.041, -6.548, 19.642], [11.963, -13.098, 19.642], [11.142, -10.642, 19.642], [10.322, -8.186, 19.642], [14.424, -12.28, 19.642], [13.603, -9.823, 19.642], [12.783, -7.367, 19.642]]}, "structure_relaxed_by_DFT": {"cell_angstrom": [[0.0, -8.187, 0.0], [8.203, 0.0, 0.0], [0.0, 0.0, 25.142]], "elements": ["Sr", "Sr", "O", "O", "O", "O", "Sr", "Sr", "O", "O", "O", "O", "Zr", "Zr", "Zr", "Zr", "O", "O", "O", "O", "Sr", "Sr", "O", "O", "O", "O", "Sr", "Sr", "O", "O", "O", "O", "Zr", "Zr", "Zr", "Zr", "O", "O", "O", "O", "Cu", "Cu", "Cu", "Cu", "Cu", "Cu", "Cu", "Cu", "Cu", "Cu", "Cu", "Cu", "Cu", "Cu", "Cu", "Cu", "Cu", "Cu", "Cu", "Cu", "Cu", "Cu", "Cu", "Cu", "Cu", "Cu", "Cu", "Cu", "Cu", "Cu", "Cu", "Cu", "Cu", "Cu", "Cu", "Cu", "Cu", "Cu", "Cu", "Cu"], "positions_angstrom": [[6.283, -6.211, 11.845], [1.995, -6.126, 11.898], [4.372, -3.671, 12.019], [4.198, -0.428, 12.034], [8.036, -4.5, 12.033], [8.22, -7.765, 12.05], [2.299, -2.111, 11.799], [6.241, -2.029, 11.8], [0.231, -2.042, 10.397], [2.111, -4.343, 10.235], [2.114, -7.851, 10.147], [4.431, -6.135, 10.223], [0.101, -0.011, 10.016], [0.064, -4.087, 10.015], [4.142, -8.218, 10.001], [4.178, -4.07, 9.999], [3.814, -2.045, 9.649], [6.218, -3.804, 9.732], [6.218, -0.236, 9.846], [8.02, -6.136, 9.636], [2.035, -6.141, 8.07], [6.082, -6.141, 8.014], [0.383, -3.769, 7.916], [0.383, -0.325, 7.916], [3.889, -4.418, 7.914], [3.889, -7.863, 7.914], [6.393, -2.047, 7.815], [2.253, -2.051, 7.576], [4.343, -2.051, 6.148], [6.255, -4.208, 6.286], [6.254, -8.082, 6.282], [0.217, -6.143, 6.198], [4.196, -8.124, 5.964], [0.126, -0.016, 5.985], [0.12, -4.082, 5.985], [4.192, -4.167, 5.963], [8.1, -2.052, 5.69], [2.16, -3.95, 5.731], [2.164, -0.163, 5.724], [4.224, -6.146, 5.5], [10.325, -12.281, 14.495], [9.471, -9.918, 14.532], [8.575, -7.657, 14.057], [7.904, -12.827, 14.055], [12.739, -11.703, 14.052], [12.034, -8.759, 14.054], [11.181, -6.471, 14.577], [7.066, -10.552, 14.567], [14.408, -8.192, 14.51], [13.565, -13.999, 14.57], [9.404, -13.966, 15.979], [8.664, -11.532, 16.112], [7.881, -8.938, 16.119], [7.121, -6.505, 15.993], [11.978, -13.018, 16.117], [11.226, -10.592, 15.982], [10.312, -8.194, 15.989], [14.424, -12.28, 16.008], [13.511, -9.876, 15.997], [12.762, -7.443, 16.124], [10.32, -12.281, 17.778], [9.499, -9.824, 17.778], [8.679, -7.368, 17.778], [7.859, -13.099, 17.778], [12.78, -11.462, 17.778], [11.96, -9.006, 17.778], [11.14, -6.549, 17.778], [7.038, -10.643, 17.778], [14.421, -8.187, 17.778], [13.601, -13.918, 17.778], [9.499, -13.918, 19.558], [8.679, -11.462, 19.558], [7.859, -9.006, 19.558], [7.038, -6.55, 19.558], [11.96, -13.099, 19.558], [11.14, -10.643, 19.558], [10.32, -8.187, 19.558], [14.421, -12.281, 19.558], [13.601, -9.824, 19.558], [12.78, -7.368, 19.558]]}, "run_times": ["search of a film's placings with PET-MAD (80 atoms): 115 s on 16 vCPUs (AMD EPYC).", "r²SCAN+rVV10 relaxation of a slab, 5 runs (40 to 80 atoms): 23 to 232 s each on 16 vCPUs (AMD EPYC).", "r²SCAN+rVV10 levels of a slab (80 atoms): 64 s on 16 vCPUs (Intel Xeon)."]}